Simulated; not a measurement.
{"formula": "Nb3ICl7", "space_group": "P3m1", "property": "orbital make-up of the electronic states", "method": {"name": "r²SCAN+rVV10, with Löwdin's projections of the states", "program": "our DFT code", "known_error": "In our tests on 61 crystals, our DFT code and VASP agreed within 0.05 eV on a centre and 1 point on a share nine times in ten, but another choice of orbitals often changes a share by 10 to 60% of itself, and typically moves a centre by 0.1 eV, or by 0.3 for an early metal's d and 0.7 for a metal's p."}, "notes": ["Our DFT code projects the states on free atoms' orbitals, made orthogonal by Löwdin's method, and our own script averages over energy, so counts and shares are approximate.", "A shell's centre is the mean energy of the middle 80% of its filled states, over all its element's atoms, and its marks are the means around their 10% and 90% points. Its count includes its share of the bonds, so a formally empty shell has one too.", "Energies are from the valence-band top, and states are counted down to −17 eV. A shell may have gaps between its marks, so its centre is a mean and needn't be a level. Weight in a distant band can pull a mark far out, and the centre too.", "The shares of the highest filled and the lowest empty state are means over any states that are degenerate with them. Those within 0.3 eV can differ, since a flatter band nearby can outweigh that state.", "The rest of the states lies in shells that aren't named, such as most elements' outer s, or in no orbital, as between the atoms. Most metals' empty p shells aren't projected on, so their neighbours' counts and shares take in part of that weight.", "These states are calculated without spin–orbit coupling, which would split I 5p.", "The remaining notes are on the crystal's structure and ground state.", "r²SCAN+rVV10 can choose the wrong magnetic order, or give one to a crystal that really has none."], "caution": "The crystal's structure or ground state is in some doubt; see the notes after the results.", "structure": {"cell": {"a": 6.828, "c": 6.824}, "sites": [["Nb", "3d", 0.1386, 0.8614, 0], ["I", "1a", 0, 0, 0.3216], ["Cl", "1b", "1/3", "2/3", 0.798], ["Cl", "3d", 0.5012, 0.4988, 0.1919], ["Cl", "3d", 0.8342, 0.1658, 0.762]], "relaxed_in": "r²SCAN+rVV10", "starting_structure": "a calculated one from the Alexandria database"}, "values": {"filled_shells": {"Nb 4d": {"electrons_per_atom": 3.8, "centre_eV": -3.31, "lower_mark_eV": -7.0, "upper_mark_eV": -0.8}, "I 5p": {"electrons_per_atom": 4.8, "centre_eV": -4.44, "lower_mark_eV": -6.3, "upper_mark_eV": -3.2}, "Cl 3p": {"electrons_per_atom": 5.3, "centre_eV": -4.91, "lower_mark_eV": -6.4, "upper_mark_eV": -3.4}}, "shares_within_0.3_eV_of_the_valence_band_top_percent": {"Nb 4d": 69, "Cl 3p": 25, "I 5p": 1, "the rest": 4}, "shares_within_0.3_eV_of_the_conduction_band_bottom_percent": {"Nb 4d": 74, "Cl 3p": 20, "I 5p": 1, "the rest": 4}, "shares_of_the_highest_filled_state_percent": {"Nb 4d": 67, "Cl 3p": 27, "I 5p": 1, "the rest": 6}, "shares_of_the_lowest_empty_state_percent": {"Nb 4d": 73, "Cl 3p": 21, "I 5p": 1, "the rest": 5}}, "ground_state": {"method": "r²SCAN+rVV10", "program": "our DFT code", "energy_above_hull_meV_per_atom": 15, "magnetic_order": "antiferromagnetic"}, "notes_on_the_results": {"notes": ["The remaining notes are on the crystal's structure and ground state.", "In r²SCAN+rVV10, a gap as narrow as this crystal's is often half the real one, or less."]}, "run_times": {"this_property": ["Our DFT code, r²SCAN+rVV10 single point with density of states (22 atoms, 75 k-points, 400-point k-mesh for the density of states, spin-polarised): 88 s on 16 vCPUs (Intel Xeon)."]}}